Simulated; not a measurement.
{"formula": "RbY2CuS4", "space_group": "Cmcm", "property": "Seebeck coefficient against doping and temperature", "of": {"carriers": "holes"}, "method": {"name": "Boltzmann equation at a constant relaxation time, on HSE06's bands with spin–orbit coupling, as our own script fitted them to its levels and r²SCAN's", "program": "The DFT code and BoltzTraP2 26.3.1", "known_error": "In our only tests with gaps over 1 eV in r²SCAN, on three oxides and TiCoSb, whose gaps reach 2.2 eV, it fell short of all 14 measured coefficients, typically by a third."}, "notes": ["BoltzTraP2 interpolated the bands from 158 k-points that symmetry leaves distinct, and misses further points near the edges by about 1 meV.", "Each mass is that of one parabolic band with as many holes and the same conductivity or Seebeck coefficient.", "While one sign of carrier conducts, the coefficient depends on how the relaxation time changes with energy, and not on its length. The second set of values has scattering in proportion to the density of states, which in doped crystals missed measurements by more, nearly always falling short, and sometimes had the wrong sign.", "Doping only moves the Fermi level in the static crystal's bands, which is crude at 10²¹ per cm³. Phonon drag and polarons are left out, and whether the crystal can be so doped or so heated isn't calculated.", "The remaining notes are on the crystal's structure and ground state.", "r²SCAN puts Cu's and Ag's filled d levels too high, so such a compound's gap is typically 0.6 to 1.1 eV too narrow, and can close."], "caution": "Some of these results are doubtful; see the notes after them.", "values": {"net_doping_per_cm3": [1e+18, 1e+19, 1e+20, 1e+21], "seebeck_coefficient_microvolt_per_K": {"300 K": [503, 309, 147, 94], "600 K": [674, 478, 292, 157], "900 K": [759, 561, 367, 193]}, "seebeck_coefficient_with_scattering_by_density_of_states_microvolt_per_K": {"300 K": [431, 236, 56, -15], "600 K": [554, 357, 167, 54], "900 K": [642, 444, 252, 112]}, "seebeck_coefficient_by_axis_microvolt_per_K": {"a": {"300 K": [505, 311, 153, 108], "600 K": [689, 492, 308, 169], "900 K": [772, 574, 379, 201]}, "b": {"300 K": [476, 280, 105, 9], "600 K": [593, 396, 205, 51], "900 K": [661, 463, 268, 95]}, "c": {"300 K": [507, 312, 141, 44], "600 K": [639, 442, 252, 108], "900 K": [717, 519, 325, 157]}}, "conductivity_over_relaxation_time_1e18_per_ohm_m_s": {"300 K": [0.032, 0.31, 2.5, 11], "600 K": [0.017, 0.16, 1.5, 11], "900 K": [0.013, 0.13, 1.2, 11]}, "conductivity_over_relaxation_time_by_axis_1e18_per_ohm_m_s": {"a": {"300 K": [0.067, 0.66, 5.3, 27], "600 K": [0.038, 0.37, 3.5, 28], "900 K": [0.031, 0.31, 3.0, 27]}, "b": {"300 K": [0.0081, 0.078, 0.54, 1.1], "600 K": [0.0028, 0.027, 0.23, 0.89], "900 K": [0.0014, 0.014, 0.12, 0.69]}, "c": {"300 K": [0.02, 0.19, 1.6, 5.4], "600 K": [0.0091, 0.09, 0.81, 4.6], "900 K": [0.0057, 0.057, 0.54, 4.0]}}, "fermi_level_below_the_valence_band_top_eV": {"300 K": [-0.09, -0.03, 0.05, 0.15], "600 K": [-0.26, -0.15, -0.02, 0.13], "900 K": [-0.47, -0.29, -0.11, 0.09]}, "conductivity_mass_in_electron_masses": {"300 K": [0.89, 0.91, 1.1, 2.6], "600 K": [1.7, 1.7, 1.9, 2.6], "900 K": [2.2, 2.2, 2.3, 2.6]}, "seebeck_mass_in_electron_masses": {"300 K": [1.1, 1.1, 1.3, 3.4], "600 K": [2.0, 2.1, 2.2, 3.3], "900 K": [2.6, 2.6, 2.7, 3.0]}, "highest_power_factor_over_relaxation_time_1e10_W_per_m_K2_s": {"300 K": 9.8, "600 K": 27, "900 K": 40}, "doping_at_that_power_factor_per_cm3": {"300 K": 1e+21, "600 K": 1e+21, "900 K": 1e+21}, "seebeck_coefficient_at_that_power_factor_microvolt_per_K": {"300 K": 94, "600 K": 157, "900 K": 193}, "with_a_coefficient_of_at_least_100_microvolt_per_K": {"highest_power_factor_over_relaxation_time_1e10_W_per_m_K2_s": {"300 K": 7.7}, "doping_at_that_power_factor_per_cm3": {"300 K": 6e+20}, "seebeck_coefficient_at_that_power_factor_microvolt_per_K": {"300 K": 100}}, "gap_of_these_bands_eV": 1.98}, "structure": {"cell": {"a": 3.975, "b": 13.706, "c": 13.747}, "sites": [["Rb", "4c", 0, 0.107, 0.25], ["Y", "8f", 0, 0.3656, 0.0618], ["Cu", "4c", 0, 0.8343, 0.25], ["S", "4a", 0, 0, 0], ["S", "4c", 0, 0.424, 0.25], ["S", "8f", 0, 0.2601, 0.6092]], "relaxed_in": "r²SCAN", "starting_structure": "a calculated one from the Materials Cloud three-dimensional crystals database, as copied in the data set Massive Atomic Diversity"}, "ground_state": {"method": "r²SCAN", "program": "dft", "energy_above_hull_meV_per_atom": 0, "magnetic_order": "none"}, "notes_on_the_results": {"notes": ["The bands are r²SCAN's, corrected by a fit to HSE06's own levels at 48 k-points. Near the edges the fit misses a point that is left out of it by about 8 meV, on average.", "The bands have a gap of 1.98 eV, against a gap of 1.21 eV in r²SCAN with spin–orbit coupling.", "Within 0.3 eV of their top, the valence bands have maxima at Γ (one valley), at the zone-boundary point k = (0, 1, 0.5) (one valley, 0.12 eV lower), at Γ (one valley, 0.13 eV lower) and at Γ (one valley, 0.18 eV lower). Here k is in the reciprocal axes of the conventional cell. Near the valence band's top the fit misses one of HSE06's own levels by 35 meV, so a valley there may be only the fit's, and the holes' masses and coefficients may be well off. Valleys with a barrier of under 15 meV between them count as one.", "The values without an axis are for grains of all orientations side by side. It can conduct under 5% as well along b as it does at best, so the coefficient there is of little use.", "The highest power factor is sought among the dopings of 10¹⁷ to 10²¹ per cm³ that give the coefficient the carriers' own sign, and leave the Fermi level within 0.5 eV of the gap. At 300, 600 and 900 K it is still rising at one of those limits. At 300 K its coefficient is under 100 μV/K in size, so the carriers' own conduction of heat would leave a poor thermoelectric."]}, "run_times": {"this_property": ["r²SCAN+SOC single point with band energies, 5 runs (16 atoms, 24 k-points): from 13 s (bands at 6 k-points) to 47 s (bands at 96 k-points) on 16 vCPUs (AMD EPYC), summing to 2.3 min.", "Gaussian-process model of a hybrid's correction to the bands, 4 runs: 1 to 2 s each on 4 vCPUs (AMD EPYC), summing to 7 s.", "HSE06+SOC single point with band energies, 3 runs (16 atoms, 12 k-points, light settings): from 84 s (bands at 12 k-points) to 2.2 min (bands at 18 k-points) on 32 vCPUs (AMD EPYC), summing to 5.2 min.", "BoltzTraP2, band interpolation and Boltzmann transport (16 atoms, 9 bands, 158 irreducible k-points): 4 s on 4 vCPUs (AMD EPYC).", "BoltzTraP2, band interpolation and search for valleys (16 atoms, 9 bands, 158 irreducible k-points): 2 s on 4 vCPUs (AMD EPYC).", "Together these used 3.4 vCPU-hours."]}}